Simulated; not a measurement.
{"material": "amorphous Ga₀.₈Sr₀.₂O₁.₄ on GaN", "family": "amorphous insulators on GaN and silicon carbide", "design": {"channel": "GaN", "host": "Ga", "guest": "Sr", "share": 0.2, "nitrogen": 0}, "what": "band alignment of amorphous Ga₀.₈Sr₀.₂O₁.₄ on GaN(0001)", "method": "The line-up is the mean of 10 stacks in r²SCAN, and the insulator's edges are the median of 6 vibrating cells in dielectric-dependent PBE0. All were quenched with the learned potential PET-MAD. The channel's edges are HSE06's, with spin–orbit coupling. The code is our DFT code, but for the channel's lattice and spin–orbit shift and the permittivity, which are VASP's. The interfaces are abrupt, with no interlayer. A stack has a gap if r²SCAN gives it over 0.3 eV at its one k-point. The others are averaged in, and the barriers are unsound if they are the majority. The optical permittivity is from r²SCAN in VASP.", "check_against_measurements": {"summary": "Barriers for holes were compared with 18 photoemission values from three groups, mostly of simple oxides on GaN. A change of insulator within one group's values was 0.63 eV off, against 1.03 eV for predicting no change, but among the metal oxides alone it was hardly better than predicting no change. Barriers for electrons failed the same check (1.6 eV off, no better than no change), and oxynitrides, the interface's own dipole and the other properties are unchecked.", "properties": {"barrier for holes": {"bar": "missed, with an error in a change of 0.63 eV, where 0.5 was allowed and predicting no change gives 1.03", "least_change_taken_as_resolved": "0.65 eV"}}, "failed": {"barrier for electrons": "an error in a change of 1.63 eV, against a bar of 0.50 and 1.60 for predicting no change"}}, "known_limit": "Against 12 measured cases on GaN and SiC, ten of this method's conduction edges were within about 0.8 eV, as often high as low. MgO's was about 3 eV too low, and that of an oxide of Al and Ti 1.5 eV too high. So a change in the barrier for electrons between insulators was no better than predicting none.", "caveats": ["By our own rule, a cell is partly crystallised if its cations' strongest Bragg peak is over half a perfect crystal's. Glassy ones have 0.15 to 0.4 of it, and some lie between.", "The hybrid's gaps of these glasses can miss those of real films by about 2 eV either way. Silica's is 9.9 eV against a measured 8.9 (Afanas'ev and Stesmans, 2000), and MgO's barriers on GaN are 2.3 eV for holes and 0.1 for electrons, against a measured 1.2 and 2.8 (Supardan and colleagues, 2019)."], "against_photoemission": "This very pair wasn't compared. In the check's Ga₂O₃ on GaN, the insulator's conduction edge over the channel's valence edge is 0.38 eV below one group's measured value, and the barrier for holes is within 0.1 eV of one group's measured value. This design may miss by another amount.", "percent_of_stacks_with_a_gap": 100.0, "channel_gap_ev": 3.154, "values": {"electron_barrier_ev": 0.726, "hole_barrier_ev": 1.276, "insulator_gap_ev": 5.156, "density_g_cm3": 4.686, "optical_permittivity": 3.175}, "standard_errors_of_sampling": {"electron_barrier_ev": 0.164, "hole_barrier_ev": 0.17, "insulator_gap_ev": 0.066, "density_g_cm3": 0.031, "optical_permittivity": 0.017}, "partly_crystallised_but_counted_with_the_rest": {"stacks": "0 of 10", "cells_of_the_glass": "0 of 6"}, "definitions": "The barrier for holes is the channel's valence edge less the insulator's, and that for electrons is the insulator's conduction edge less the channel's. By our own rule, the glass's valence edge passes over one filled level for every 20 anions, which in oxides usually puts it 0.2 to 0.7 eV under the highest, and with nitrogen can put it further. Its conduction edge passes over up to as many empty levels that are spread over fewer than ten atoms.", "run_times": ["r²SCAN and HSE06 on the channel's crystal in our DFT code (4 atoms): 11 s on 16 vCPUs (Intel Xeon).", "melt, quench and vibrations of the glass with PET-MAD, 6 runs (120 atoms): 3,420 to 3,560 s each on 4 vCPUs (AMD EPYC).", "r²SCAN relaxation of the glass in our DFT code, 6 runs (120 atoms): 211 to 1,237 s each on 16 vCPUs (AMD EPYC).", "levels of the glass in our DFT code, once with HSE06 and twice with dielectric-dependent PBE0, 6 runs (120 atoms): 498 to 1,607 s each on 16 vCPUs (AMD EPYC, Intel Xeon).", "melt and quench of the insulator on the channel with PET-MAD, 10 runs (297 atoms): 1,267 to 2,185 s each on 16 vCPUs (AMD EPYC).", "r²SCAN relaxation of the stack in our DFT code, 10 runs (387 atoms): 347 to 1,345 s each on 16 vCPUs (AMD EPYC, Intel Xeon)."]}